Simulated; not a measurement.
{"formula": "Ca2Pt2Cu", "space_group": "C2/c", "property": "plasma frequency and Fermi velocity", "method": {"name": "r²SCAN", "program": "The DFT code and BoltzTraP2 26.3.1", "known_error": "In our tests on 28 metals, its plasma frequencies missed the measured ones by 13% in the median and were mostly too high, most of all in the magnets Fe and FeSn, at 1.7 and 2.6 times the measured."}, "notes": ["BoltzTraP2 interpolated the bands from 774 irreducible k-points. The sums over the Fermi surface are at 300 K, without spin–orbit coupling. The plasma frequency is Drude's, unscreened. All electrons are taken to have one mean free path λ, which isn't calculated. Correlations that make electrons heavier are left out."], "caution": "The crystal's structure or ground state is in some doubt; see the notes after the results.", "structure": {"cell": {"a": 9.64, "b": 5.5, "c": 7.905, "beta": 103.76}, "sites": [["Ca", "8f", 0.1512, 0.1359, 0.1528], ["Pt", "8f", 0.1284, 0.3676, 0.5045], ["Cu", "4e", 0, 0.6357, 0.25]], "relaxed_in": "r²SCAN", "starting_structure": "a calculated one from the Alexandria database"}, "values": {"plasma_frequency_eV": 3.66, "rms_fermi_velocity_1e5_m_per_s": 5.66, "resistivity_times_mean_free_path_1e-16_ohm_m2": 21.9, "lowest_plasma_frequency_eV": 3.3, "highest_plasma_frequency_eV": 4.03, "resistivity_times_mean_free_path_along_best_axis_1e-16_ohm_m2": 19.1, "resistivity_times_mean_free_path_along_worst_axis_1e-16_ohm_m2": 25.7}, "ground_state": {"method": "r²SCAN", "program": "dft", "energy_above_hull_meV_per_atom": 27, "magnetic_order": "none"}, "notes_on_the_results": {"notes": ["The plasma frequency is 4.03 eV at 15° from a, 3.62 along b and 3.30 at 15° from the normal to the ab plane, with a root mean square of 3.66. On their own k-mesh, these sums have 0.33 states per eV and atom at the Fermi level.", "The resistivity times λ is 19.1 × 10⁻¹⁶ Ω m² at 9° from [10−1], 21.9 along b and 25.7 at 21° from [101], with a harmonic mean of 21.9.", "The remaining notes are on the crystal's structure and ground state.", "The crystal lies 27 meV per atom above another structure of this formula, one from Alexandria in space group Immm."]}, "run_times": {"this_property": ["r²SCAN single point with band energies, 5 runs (10 atoms, 240 k-points): from 13 s (bands at 115 k-points) to 31 s (bands at 774 k-points) on 16 vCPUs (AMD EPYC), summing to 1.7 min.", "BoltzTraP2, band interpolation and Boltzmann transport, 3 runs (10 atoms, 4 bands): from 4 s (115 irreducible k-points) to 8 s (774 irreducible k-points) on 4 vCPUs (AMD EPYC), summing to 16 s.", "Together these used 29 vCPU-minutes."]}}